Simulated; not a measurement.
{"material": "amorphous Hf₅₃Si₄₇ oxide", "nominal_atomic_percent": {"Hf": 17.67, "O": 66.67, "Si": 15.67}, "how_its_cells_were_made": "The learned potential PET-MAD-S 1.6 cooled 6 melts of about 102 atoms (starting temperature 4100 to 4500 K) at 91 to 99 K/ps, with its pressure corrected to DFT's, to 45% of their starting temperature, and then to 300 K in a few ps. VASP, in r²SCAN+rVV10 without spin, then relaxed each glass's atoms and volume at 0 K. Springs kept the hot anions from pairing. So fast a quench leaves more disorder than a real glass has, and the composition may really crystallise or unmix.", "cell": "Number 5 of 6. One cell's values scatter about the glass's.", "atoms_in_the_cell": {"Hf": 18, "O": 68, "Si": 16}, "structure": {"method": "A learned potential's quench, last relaxed in r²SCAN+rVV10 by our DFT code.", "cubic_cell_side_angstrom": 11.149, "positions_angstrom": {"Hf": [[10.87, 7.39, 8.15], [7.75, 5.64, 8.42], [3.62, 4.15, 1.72], [4.82, 1.69, 10.64], [9.68, 3.29, 2.79], [6.97, 4.08, 0.91], [1.74, 8.57, 2.73], [5.43, 2.7, 7.35], [9.64, 11.11, 3.53], [7.94, 0.07, 0.65], [10.18, 10.8, 8.33], [7.24, 0.17, 8.19], [9.11, 2.96, 6.49], [5.73, 8.5, 9.76], [1.97, 2.09, 8.29], [6.58, 3.7, 4.24], [4.29, 4.87, 9.48], [8.92, 8.31, 10.63]], "O": [[8.61, 0.08, 9.78], [6.11, 1.73, 4.06], [5.08, 3.77, 11.07], [11.15, 5.24, 10.9], [4.55, 3.43, 5.44], [6.54, 5.71, 4.34], [3.86, 3.02, 8.84], [4.97, 8.4, 0.67], [10.37, 8.98, 9.35], [9.24, 4.26, 1.05], [5.0, 6.49, 10.43], [4.46, 10.84, 11.11], [10.88, 1.74, 3.58], [3.74, 5.72, 7.2], [7.53, 8.07, 5.25], [6.01, 4.37, 8.56], [1.09, 8.82, 0.8], [5.93, 10.05, 8.67], [8.82, 3.54, 4.6], [9.15, 4.53, 7.59], [5.88, 10.49, 2.01], [1.68, 5.82, 5.21], [3.46, 1.61, 6.83], [2.43, 4.28, 3.25], [8.51, 9.8, 7.19], [6.0, 1.58, 8.97], [0.67, 0.63, 8.38], [0.22, 9.26, 7.11], [9.26, 6.87, 0.72], [0.12, 10.04, 2.72], [4.87, 7.5, 5.46], [8.41, 0.69, 4.92], [1.45, 8.86, 4.71], [9.81, 10.0, 0.54], [2.58, 1.35, 10.08], [9.65, 6.47, 9.44], [0.92, 2.89, 0.5], [3.38, 9.63, 2.3], [11.02, 4.62, 3.47], [9.88, 9.2, 5.01], [5.34, 3.87, 2.51], [6.29, 10.3, 4.6], [6.26, 0.86, 6.54], [9.13, 1.13, 1.96], [0.98, 3.57, 9.1], [8.03, 4.87, 10.33], [6.54, 6.02, 1.25], [0.98, 0.34, 0.75], [9.04, 1.21, 7.57], [7.04, 3.29, 6.33], [6.11, 8.11, 3.2], [9.4, 7.31, 6.86], [2.13, 1.96, 4.66], [3.3, 2.05, 1.17], [4.54, 7.89, 8.23], [8.17, 9.95, 2.71], [3.9, 6.17, 1.7], [2.63, 4.69, 10.83], [6.41, 6.39, 7.12], [11.13, 2.48, 6.16], [7.42, 7.56, 9.35], [1.24, 6.16, 7.76], [0.24, 0.03, 5.26], [7.27, 9.38, 11.15], [2.22, 3.76, 6.65], [7.67, 3.35, 2.57], [1.36, 6.69, 2.8], [6.65, 1.65, 0.4]], "Si": [[4.91, 6.95, 6.99], [3.14, 2.72, 5.67], [1.92, 1.59, 0.41], [1.28, 5.34, 3.67], [4.55, 9.91, 1.26], [9.51, 5.47, 11.05], [5.15, 6.74, 0.93], [1.1, 4.15, 10.59], [6.64, 9.64, 3.18], [6.76, 0.65, 5.0], [0.57, 1.63, 4.95], [0.19, 10.11, 1.05], [6.27, 7.24, 4.6], [2.17, 5.42, 6.67], [8.75, 8.6, 6.1], [0.3, 9.56, 5.52]]}}, "density": {"method": "The volume that VASP's r²SCAN+rVV10 gave after the learned potential's quench.", "known_error": "It was 4% from the measured density (root mean square) in 45 oxide glasses and dense films.", "g_per_cm3": 5.69}, "thermal_conductivity": {"method": "Calculated by the harmonic theory of Allen and Feldman, in r²SCAN+rVV10 without spin, by our plane-wave PAW DFT code. That relaxed the cell's atoms again at its volume, to 0.003 eV/Å, and found its force constants by perturbation theory, at 500 eV and Γ. They were interpolated to 4×4×4 wavevectors, with the long-ranged forces of the Born charges. A mode's diffusivity sums its couplings to the others by the heat flux, and we gave that sum's delta function a Gaussian's standard deviation of 1.3 meV, which is four spacings of the lower half of the modes. The modes have Bose–Einstein statistics, and the structure is frozen at every temperature. Anharmonicity, the long free paths of sound waves, any electrons' heat and a film's interfaces are left out.", "known_error": "It usually reads low, and it failed its check on films. For about 55 bulk oxide glasses at room temperature, it gave a median 0.8 of the measured value, and 0.65 to 1.1 for eight in ten. About a quarter of those were measured as diffusivities, which we multiplied by our own heat capacities. For 19 oxide and nitride films the median was 0.8 too, but that range was 0.5 to 1.6, and it predicted the changes between one laboratory's films no better than assuming none. In–Zn and In–Ga–Zn oxides read 0.45 to 0.75, and no oxide of Hf or Zr could be checked. Other temperatures are nearly unchecked, and the cold values can be much lower still, as Si₃N₄'s was at 100 K.", "at_300_k_w_per_m_k": 0.619, "along_x_y_and_z_at_300_k_w_per_m_k": [0.632, 0.643, 0.581], "by_temperature_w_per_m_k": {"100 K": 0.307, "150 K": 0.422, "200 K": 0.507, "250 K": 0.571, "300 K": 0.619, "400 K": 0.683, "500 K": 0.722, "600 K": 0.748}}, "dielectric_response": {"method": "Perturbation theory in r²SCAN+rVV10 by our DFT code, on a shifted 2×2×2 mesh, with the ions' part from the harmonic modes at Γ. One soft mode can dominate that part in a cell.", "known_error": "These weren't themselves checked against measurements. In 356 oxide cells both constants were a median 2% above those of a method in VASP, whose static constant erred by about 25% against measured oxides. That one was 1.6 to 1.8 times too high for five of nine films with much La or Zr, and only 0.4 to 0.6 of the four highest measured constants, those of Nb₂O₅, SrTa₂O₆, LaLuO₃ and a bismuth borate.", "electronic_dielectric_constant": 3.14, "static_dielectric_constant": 9.8, "mean_born_charges_e": {"Hf": 4.63, "O": -2.04, "Si": 3.45}}, "run_times": ["r²SCAN+rVV10 relaxation, perturbation theory with a field and Allen–Feldman sums in our DFT code (102 atoms): 713 s on 16 vCPUs (AMD EPYC)."]}